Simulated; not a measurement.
{"formula": "Sr3Ca3As4P2", "space_group": "P-62m", "property": "piezoelectric response", "method": {"name": "r²SCAN+rVV10, from the Berry phases and stresses of strained cells, the Born charges and the vibrations at Γ, at 0 K, with the response to a field in r²SCAN", "program": "dft", "known_error": "In our tests of r²SCAN on three crystals like wurtzite, d₃₃ was 2 to 20% from the measured one, and a soft crystal's coefficients, or those whose electrons' and atoms' parts largely cancel, can be much further off."}, "notes": ["The coefficients are the independent ones of one domain, in Voigt's notation, with x along a and y in the plane of a and b. e is for a held strain, and d for a free crystal. Both change sign in the inverted crystal."], "caution": "The crystal's structure or ground state is in some doubt; see the notes after the results.", "structure": {"cell": {"a": 7.951, "c": 6.034}, "sites": [["Sr", "3f", 0.3527, 0, 0], ["Ca", "3g", 0.6948, 0, 0.5], ["As", "4h", "1/3", "2/3", 0.2945], ["P", "2e", 0, 0, 0.1931]], "relaxed_in": "r²SCAN+rVV10", "starting_structure": "a calculated one from the Open Quantum Materials Database"}, "values": {"largest_longitudinal_e_C_per_m2": 0.15, "largest_longitudinal_d_pC_per_N": 2.8, "largest_shear_d_pC_per_N": 5.6, "size_of_hydrostatic_d_pC_per_N": 0.0, "largest_longitudinal_g_mV_m_per_N": 32.4, "largest_thickness_coupling_k2_percent": 0.3, "largest_shear_thickness_coupling_k2_percent": 1.0, "largest_clamped_film_e31f_C_per_m2": 0.21, "largest_harvesting_figure_GPa": 0.52, "e_C_per_m2": {"e11": -0.15}, "d_pC_per_N": {"d11": -2.8}, "elastic_constants_GPa": {"C11": 87.9, "C12": 33.7, "C13": 27.5, "C33": 96.1, "C44": 31.5}}, "ground_state": {"method": "r²SCAN+rVV10", "program": "dft", "energy_above_hull_meV_per_atom": 18, "magnetic_order": "none"}, "notes_on_the_results": {"notes": ["The longitudinal e is largest in size along a, at −0.15 C/m². Of that, −0.03 comes from the electrons with the atoms held, and −0.12 from the atoms' shifts, to which the vibration at 228 cm⁻¹ (79% P and 14% Sr, by kinetic energy) gives −0.13.", "A plate's most nearly longitudinal thickness vibration has a coupling k² of up to 0.3%, with the plate's normal along a. Along it, the static permittivity with the cell held is 9.7, and the stiffness against stretching is 88 GPa. A shear thickness vibration's k² is up to 1.0%, with the normal along the lattice's [1 −1 0]. Its motion is along (x, y, z) = (0.50, 0.87, 0.00), with an e of 0.15 C/m² in size and a stiffness at zero field of 27.1 GPa. The static permittivity along that normal is 9.7.", "In a film that its substrate holds in the plane, the transverse coefficient e₃₁,f, which is the charge on its faces for a stretch in the plane, is up to 0.21 C/m² in size, with the film's normal along a. With that normal, e₃₁,f is +0.21 C/m² for a stretch along (x, y, z) = (0.00, 1.00, 0.00), against +0.05 for one across that. Of the +0.21, +0.05 comes from the electrons with the atoms held, and +0.16 from the atoms' shifts, to which the vibration at 228 cm⁻¹ (79% P and 14% Sr, by kinetic energy) gives +0.18. The harvesting figure e₃₁,f²/ε is up to 0.52 GPa, with the normal along a, where the film's relative permittivity is 9.8.", "In size, the largest longitudinal d is 2.8 pC/N, along a. The largest voltage coefficient g of a plate with electrodes on its faces, which is d over the free crystal's permittivity, both along its normal, is 32.4 mV m/N, along a. The largest shear coefficient of any cut is 5.6 pC/N in size, with the field along the lattice's [1 −1 0], and the shear in a plane that contains the field. The crystal isn't polar, so an equal pressure on all sides gives no polarisation.", "The remaining notes are on the crystal's structure and ground state.", "In r²SCAN+rVV10, a gap as narrow as this crystal's is often half the real one, or less."]}, "run_times": {"this_property": ["r²SCAN+rVV10 finite-difference Γ-point phonons with their ground state (12 atoms, 80 k-points): 61 s on 16 vCPUs (AMD EPYC).", "r²SCAN DFPT permittivity and Born charges with their ground state (12 atoms, 80 k-points, 175-point k-mesh for the density and further k-points of its own for the field's response): 1.9 min on 16 vCPUs (AMD EPYC).", "r²SCAN+rVV10 single point with Berry-phase polarisation, 3 runs (12 atoms, 150 k-points): 17 to 18 s each on 4 vCPUs (AMD EPYC), summing to 52 s.", "r²SCAN+rVV10 single point with Berry-phase polarisation, 2 runs (12 atoms, 150 k-points): 19 to 22 s each on 16 vCPUs (AMD EPYC).", "Together these used 62 vCPU-minutes."]}}